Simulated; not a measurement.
{"formula": "CeRh3", "space_group": "Pm-3m", "property": "an error bar on a formation energy", "method": {"name": "BEEF-vdW's ensemble, starting from the crystal as relaxed in r²SCAN", "program": "VASP 6.6.1", "settings": {"compare": "elements"}, "run_in": "BEEF-vdW", "as_run": ["Energies in BEEF-vdW, by VASP. Each spread is one standard deviation over its ensemble of functionals, with the structures and densities held.", "The crystal was relaxed again in BEEF-vdW, without spin, as its ground state had no moments, and its volume grew by 4.5%."], "by_quantity": ["formation energy: BEEF-vdW, with its ensemble's spread"], "in_general": "The crystal, its elements and competing phases are relaxed in BEEF-vdW, a trained functional with an ensemble of variants (Wellendorff et al., 2012). Of our 124 nonmagnetic compounds, 65% had a measured enthalpy within one spread. BEEF-vdW's formation enthalpies were 0.18 eV per atom too shallow for insulators, 0.12 for carbides, nitrides and borides, and about right for intermetallics. The spread misses errors that all variants share, as in NiO. VASP gives the energies, their parts, forces and stresses, and ASE makes the ensemble's members from the parts. Our own scripts step the structures to their minima, take differences between phases, and work out the members' spread and shares."}, "notes": ["Energies in BEEF-vdW, by VASP. Each spread is one standard deviation over its ensemble of functionals, with the structures and densities held.", "It wasn't set against any competing phase."], "structure": {"cell": {"a": 4.032}, "sites": [["Ce", "1a", 0, 0, 0], ["Rh", "3c", 0, 0.5, 0.5]], "relaxed_in": "r²SCAN", "starting_structure": "a measured one from the Crystallography Open Database"}, "values": {"formation_energy_in_BEEF-vdW_in_eV_per_atom": -0.632, "spread_of_the_formation_energy_over_BEEF-vdW's_ensemble_in_eV_per_atom": 0.065}, "notes_on_the_results": {"notes": ["The crystal was relaxed again in BEEF-vdW, without spin, as its ground state had no moments, and its volume grew by 4.5%.", "Formation energy: −0.632 eV per atom, with a spread of 0.065, from fcc Ce (space group Fm-3m) and fcc Rh (space group Fm-3m)."], "on_the_method": {"uncertainty_of_the_calculation": {"formation energy": "0.07 eV per atom"}}}, "run_times": {"this_calculation": ["VASP, BEEF-vdW single point (4 atoms, 5×5×5 k-mesh, light settings): 27 s on 16 vCPUs (AMD EPYC).", "The learned potential PET-OMat, finite-difference Hessian to precondition DFT's relaxation, 2 runs (4 atoms): 9 s each on 4 vCPUs (AMD EPYC).", "VASP, BEEF-vdW relaxation, 2 runs (4 atoms): 2.1 min (500 k-points, 4 steps) and 4.2 min (1,458 k-points, 3 steps) on 16 vCPUs (AMD EPYC).", "VASP, BEEF-vdW single point with its error ensemble, 3 runs: from 17 s (1 atom, 16×16×16 k-mesh) to 2.0 min (4 atoms, 1,458 k-points) on 16 vCPUs (AMD EPYC), summing to 2.8 min.", "Together these used 2.6 vCPU-hours."]}}